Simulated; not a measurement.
{"formula": "In7AlSb8", "space_group": "F-43m", "property": "barrier to an ion's migration", "of": {"ion": "Al", "charge": 3, "mechanism": "interstitial", "path": "the easiest"}, "method": {"name": "r²SCAN+rVV10 in a supercell, on paths from nudged elastic bands in the learned potential PET-MAD", "program": "The DFT code, with UPET 0.3.1 and ASE 3.30 for the paths", "known_error": "For insulators' own interstitials we have compared only four barriers with measurements, and plain r²SCAN was 0.2 to 0.4 eV too low for F in three fluorites, and 0.06 for Ag in AgBr."}, "notes": ["The values leave out spin–orbit coupling.", "The remaining notes are on the crystal's structure and ground state.", "The ground state's two gaps alone don't show whether spin–orbit coupling has inverted the bands.", "With spin–orbit coupling a gap in r²SCAN+rVV10 is usually too narrow, unless the bands are inverted, so it needn't be nearer the real one than the gap without."], "caution": "The crystal's structure or ground state is in some doubt; see the notes after the results.", "values": {"barrier_eV": null}, "structure": {"cell": {"a": 12.947}, "sites": [["In", "4a", 0, 0, 0], ["In", "24g", 0.0008, 0.25, 0.25], ["Al", "4b", 0.5, 0.5, 0.5], ["Sb", "16e", 0.3792, 0.3792, 0.3792], ["Sb", "16e", 0.875, 0.875, 0.875]], "relaxed_in": "r²SCAN+rVV10", "starting_structure": "an ordered model of a disordered alloy, made by putting other elements into a structure from the Materials Project or the Crystallography Open Database and relaxing it with the learned potential PET-OMat"}, "ground_state": {"method": "r²SCAN+rVV10", "program": "dft", "energy_above_hull_meV_per_atom": 5, "magnetic_order": "none"}, "notes_on_the_results": {"notes": ["No barrier is given, since with the charge of Al as a simple ion, the supercell of one of the interstitial's forms has no gap left, so either that isn't its charge or the supercell is too small.", "The search ran in the learned potential PET-MAD, in a supercell of 64 atoms that repeats every 12.9 Å, with the crystal's lattice held. The interstitial is made by adding Al³⁺, against a uniform background charge. A real interstitial may take a lower charge than that.", "As the potential relaxes it, without DFT, the interstitial can rest in several forms. Form A is at (0.25, 0.25, 0.75), with 4 Sb at 2.79 Å and 6 In at 3.36 Å. Form B, which is 0.05 eV higher, is at (0.00, 0.25, 0.50), with 4 Sb at 2.79 Å, 1 Al at 3.31 Å and 5 In at 3.34 Å. Form C, which is 0.38 eV higher, is at (0.25, 0.25, 0.25), with 4 Sb at 2.89 Å and 6 In at 3.33 Å. Form D, which is 0.42 eV higher, is at (0.13, 0.13, 0.63), with 1 Al at 2.85 Å, 3 In at 2.98 Å and 6 Sb at 3.05 to 3.37 Å. In r²SCAN+rVV10, with the potential's correction for the cell's size, form A is the lowest, and form B is 0.09 eV higher.", "Energies are counted from the interstitial's lowest form, and the potential's values, with the same correction for the cell's size, are in brackets. Those, and the lengths of the hops, come from structures that the potential relaxed and DFT didn't. The interstitial's hops calculated in r²SCAN+rVV10 are one from form A to form D, of 2.58 Å along ⟨111⟩, with its saddle at 0.71 eV (0.79); one from form B to form D, of 2.89 Å, at 0.75 eV (0.81).", "For the lowest interstitial and the form that is 0.09 eV higher, DFT's energy is that of a structure which the potential relaxed and DFT didn't. The potential's own energies, on structures that it relaxed and DFT didn't, give 0.81 eV. Taken as they stand, DFT's give a path in all three directions at 0.75 eV, which includes +0.01 eV for the cell's size, from structures that the potential relaxed and DFT didn't. That figure fails a check, so it may be far off, and doesn't count as a value.", "In the supercell the potential has 0.81 eV for the saddle that limits its own easiest path, and on the same structures, with no atom moved, a second potential, PET-OMat, has 0.81 eV.", "The remaining notes are on the crystal's structure and ground state.", "In r²SCAN+rVV10, a gap as narrow as this crystal's is often half the real one, or less."]}, "run_times": {"this_property": ["The learned potential PET-MAD, relaxations and nudged elastic bands for an interstitial's hops (65 atoms, at least 2 paths, minima and saddles relaxed again with 257 atoms): 3.3 min on 16 vCPUs (AMD EPYC).", "The learned potential PET-MAD, finite-difference Hessian to precondition DFT's steps, 4 runs (65 atoms): 69 to 70 s each on 4 vCPUs (AMD EPYC), summing to 4.6 min.", "r²SCAN+rVV10 single point, 6 runs (65 atoms, 4 k-points, charged cell): 16 to 33 s each on 16 vCPUs, summing to 2.3 min.", "Together these used 1.8 vCPU-hours."]}}